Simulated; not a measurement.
{"formula": "Ti2Ir5Pt", "space_group": "Pbam", "property": "Mössbauer parameters", "of": {"nucleus": "193Ir"}, "method": {"name": "r²SCAN", "program": "dft", "known_error": "These runs use's own PAW data, which differ from the ground state's."}, "notes": ["Spin–orbit coupling is left out, which can move the gradients at and beside Ir and Pt. In our tests it moved some heavy elements' by next to nothing, and Bi's in Bi₂Se₃ by over half."], "caution": "Some of these results are doubtful; see the notes after them.", "structure": {"cell": {"a": 5.451, "b": 10.911, "c": 3.867}, "sites": [["Ti", "4g", 0.2437, 0.1277, 0], ["Ir", "2b", 0, 0, 0.5], ["Ir", "4g", 0.2504, 0.3737, 0], ["Ir", "4h", 0.0008, 0.7518, 0.5], ["Pt", "2d", 0, 0.5, 0.5]], "relaxed_in": "r²SCAN", "starting_structure": "a guess, made by putting other elements into another crystal's structure, and relaxing or resizing it with learned potentials"}, "values": {"sites": {"Ir1": {"isomer_shift_mm_per_s": 0.6, "quadrupole_splitting_mm_per_s": -1.08, "Vzz_1e21_V_per_m2": -6.98, "asymmetry": 0.03, "Vzz_axis": "at 22° to its shortest bond (to Ir)"}, "Ir2": {"isomer_shift_mm_per_s": 0.62, "quadrupole_splitting_mm_per_s": -0.74, "Vzz_1e21_V_per_m2": -4.74, "asymmetry": 0.23, "Vzz_axis": "along c"}, "Ir3": {"isomer_shift_mm_per_s": 0.68, "quadrupole_splitting_mm_per_s": -0.75, "Vzz_1e21_V_per_m2": -4.71, "asymmetry": 0.43, "Vzz_axis": "at 82° to its shortest bond (to Ti)"}}, "mean_isomer_shift_mm_per_s": 0.64}, "ground_state": {"method": "r²SCAN", "program": "dft", "energy_above_hull_meV_per_atom": 0, "magnetic_order": "none"}, "notes_on_the_results": {"notes": ["The parameters are for atoms at rest. Velocities are for the γ ray of 73 keV. The splitting has the sign of eQVzz, for the ground level's tabulated quadrupole moment Q of +751 mb (Stone, IAEA, INDC(NDS)-0833, 2021). A site's number counts its element's sites in the structure's order.", "At Ir3, a coarser mesh of k-points changes the quadrupole splitting by 0.05 mm/s.", "By Löwdin's projections in the DFT code, Ir1's d orbitals hold 7.93 electrons, and dxy + dx²−y² − (dxz + dyz)/2 − dz² is +0.06, with z along the axis of Vzz; Ir2's d orbitals hold 7.93 electrons, and dxy + dx²−y² − (dxz + dyz)/2 − dz² is +0.07, with z along the axis of Vzz; Ir3's d orbitals hold 7.91 electrons, and dxy + dx²−y² − (dxz + dyz)/2 − dz² is +0.07, with z along the axis of Vzz. These counts move charge from anions to cations, so they compare only between sites with like neighbours, and to about 0.03 electron. A positive imbalance makes Vzz more positive, but uneven p orbitals, which aren't counted, often outweigh it.", "The isomer shift is against Ir metal, from the density at the nucleus by a straight line that is fitted to the measured shifts of 7 sites. So few sites make the known error itself unsure, and five of them are complex ions, which we calculated in salts of our own choice."]}, "run_times": {"this_property": ["r²SCAN single point with electric field gradients (16 atoms, 840 k-points): 98 s on 4 vCPUs (Intel Xeon).", "r²SCAN single point with electric field gradients on a coarser k-mesh as a check (16 atoms, 420 k-points): 1.9 min on 4 vCPUs (Intel Xeon).", "r²SCAN single point (16 atoms, 420 k-points): 20 s on 16 vCPUs (AMD EPYC).", "Together these used 19 vCPU-minutes."]}}